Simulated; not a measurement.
{"formula": "Al2CS", "space_group": "I-42d", "property": "point defect", "of": {"defect": "N on S's site"}, "method": {"name": "HSE06 supercell at one k-point, with the atoms held where r²SCAN left them after a search in PBEsol, and corrected for its size", "program": "VASP 6.6.1, with our DFT code for the band gap and the permittivities, and pydefect 0.10.1 for the correction", "known_error": "Only two deep acceptors' levels were checked, which were 0.06 and 0.13 eV deeper than measured; it binds localised holes less deeply than our study in r²SCAN, by up to 2 eV in the widest gaps."}, "notes": ["Charges from +1 to −1 were calculated, in a supercell of 64 atoms whose images lie 10.0 Å apart. There, at one mean-value k-point, away from Γ, VASP relaxed ten defect structures with PBEsol, and then, with r²SCAN, the best at each charge that the defect held. A relaxation stops, often at its first step in the second functional, once it is predicted to gain under 4 meV more in the first or 8 meV in the second, and that gain is counted. One that runs out of steps may have up to 50 meV left. The size correction (after Kumagai and Oba) uses a static permittivity of 8.9 to 10.4 by axis.", "Only the nearest neighbours are listed, so longer bonds may be left out.", "The remaining notes are on the crystal's structure and ground state.", "The gap in r²SCAN is typically 20 to 30% too narrow, by our tests."], "caution": "Some of these results are doubtful; see the notes after them.", "values": {"host_band_gap_eV": 2.52, "stable_charges": [0, -1], "further_charges_may_be_stable": true, "transition_levels": [{"charges": "0/-1", "above_valence_band_eV": null, "below_conduction_band_eV": null}]}, "structure": {"cell": {"a": 5.015, "c": 9.68}, "sites": [["Al", "8d", 0.1762, 0.25, 0.125], ["C", "4a", 0, 0, 0], ["S", "4b", 0, 0, 0.5]], "relaxed_in": "r²SCAN", "starting_structure": "a calculated one from the Open Quantum Materials Database"}, "ground_state": {"method": "r²SCAN", "program": "our DFT code", "energy_above_hull_meV_per_atom": 0, "magnetic_order": "none"}, "notes_on_the_results": {"notes": ["VASP then ran HSE06 on two of the defect's structures and on the perfect cell, with the atoms held. Those are the states that were stable in r²SCAN or might become so, and the hybrid hasn't tested any other charge. The valence-band top is the perfect cell's highest level, moved by r²SCAN's step from its k-point to the true top, and the gap of 2.5 eV is HSE06's by our DFT code.", "A carrier is widely spread in the hybrid. In so small a cell its exchange with itself and the size correction then make its level too deep, so that isn't settled. In our tests such acceptors came out 0.15 to 0.35 eV deeper than measured.", "As the Fermi level rises through the gap, the defect's charge goes from 0 to −1. (0/−1) isn't settled, and came out 0.42 eV above the valence-band top and 2.11 eV below the conduction-band bottom. No positive state was found to be stable in the gap (but no starting structure put a second hole into the first one's distortion).", "Counting from the valence-band top, the study from r²SCAN's energies, in the same gap, has (0/−1) at 0.56 eV. That study's energy at a charge of 0 isn't plain r²SCAN's, whose self-interaction tends to spread a carrier. The trapped hole's energy is taken from its orbital, as calculated in the same structure without that carrier.", "At a charge of −1, it has 4 Al at 2.01 Å, where S had 4 Al at 2.38 Å. At a charge of 0, with one unpaired electron and 59% of the atoms' spin on two C, it has 4 Al at 1.95 to 2.03 Å, where S had 4 Al at 2.38 Å.", "At a charge of 0 a carrier has a wide orbital, which in so small a cell gains up to 0.13 eV too much by exchange with itself, so it may be bound that much less. With self-interaction taken out, the study in r²SCAN traps a hole 0.56 eV from the valence-band top, at a charge of 0. Methods can differ by half an eV or more on such a carrier, even on one structure.", "HSE06 often makes so wide a gap too narrow, by a few tenths of an eV or, in the widest, by over 2 eV, so levels may lie further from one edge or both than is given, and one just inside the true gap may be missed."]}, "run_times": {"this_property": ["Our DFT code, r²SCAN single point (8 atoms, 75 k-points): 3 s on 4 vCPUs (AMD EPYC 9R45).", "Our DFT code, HSE06 single point with band energies (8 atoms, 75 k-points, bands at 2 k-points): 16 s on 16 vCPUs (Intel Xeon).", "Our DFT code, r²SCAN single point with band energies (8 atoms, 147 k-points, bands at 4 k-points): 3 s on 4 vCPUs (AMD EPYC 9R45).", "Our DFT code, r²SCAN DFPT Γ-point phonons, permittivity and Born charges with their ground state (8 atoms, 128 k-points, further k-points of its own for the field's response): 12 s on 16 vCPUs (Intel Xeon).", "pydefect, finite-size charge corrections, 16 runs: 2 to 4 s each on 4 vCPUs, summing to 43 s.", "Its runs, timed or not, include those on the perfect crystal, and the semilocal search for the defect's structures."]}}